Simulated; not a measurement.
{"material": "amorphous SiO₂/largely crystalline HfO₂ with an oxide layer of 75% Sc and 25% Mg", "family": "dipole layers between amorphous silica and largely crystalline hafnia", "design": {"dopant": "Mg", "codopant": "Sc", "share": 75}, "added_cations_1e14_per_cm2": {"Mg": 1.81, "Sc": 5.44}, "method": "Learned potentials made this structure. NEP89 quenched the two films, and PET-MAD relaxed them, and then, with every mass set to 25 u, melted the middle of the stack at 5000 K, held it at 3200 K for 4.5 ps, cooled it to 1400 K in 9 ps and then to 100 K, and relaxed it. r²SCAN at 500 eV (PAW, Γ point, dipole correction) then relaxed it for up to 12 steps, towards 0.12 eV/Å. Atoms tagged 0 stayed where the potentials put them, and those tagged 2 moved as one body. The undoped stacks' and crystalline oxides' values were calculated beforehand in the DFT code, with the same PAW files. A threshold shift is the vacuum step of a blank, which is the same stack with a layer of HfO₂, less this stack's.", "check_against_measurements": "This method missed its check: for six elements, differences between mean shifts were 0.32 V off, where 0.25 was allowed and predicting no change gives 0.44. That supports a large change's direction, and not its size. The other quantities are unchecked. Measured with Sc alone, in other stacks: −0.05 V for a whole film of its oxide, with fixed charge taken out (Adachi et al., ECS Transactions 11(4), 157, 2007).", "limits": "There is no silicon channel, gate metal or fixed charge, and the layer was put at the interface by hand. The potentials have no explicit long-range electrostatics. PET-MAD's energies favour large dipoles more than r²SCAN's do, so it probably exaggerates differences between layers. The slab's free faces can set its gap. The melt's height is fixed by an assumed volume for each oxide, which the added thickness mostly repeats.", "note": "This is one small glass. Its step scatters from glass to glass by 0.6 to 1.2 V, depending on the layer, so only the mean of many is a prediction. A state's shares are as the DFT code divides it among the atoms, and another division would give other shares.", "zero_of_the_shifts": "The blank only adds HfO₂ to HfO₂, which should shift nothing, yet its vacuum step lies 0.26 ± 0.05 V from that of the stack with no layer, for an unknown cause. So the zero of these shifts is unsure by about that much, and those from the blank were mostly more negative than the measured ones. This layer's mean shift is negative from the blank and positive from the stack with no layer, so the calculation doesn't show which way it moves a threshold.", "threshold_shift_of_all_cells_V": {"mean": -0.183, "standard_error": 0.07, "cells": 128, "mean_from_the_stack_with_no_layer": 0.082}, "r2SCAN": {"vacuum_step_hafnia_less_silica_eV": -1.648, "slab_gap_eV": 4.125, "highest_filled_state_shares": {"Si": 0.0, "O": 0.94, "Hf": 0.03, "Sc": 0.02, "Mg": 0.01}, "lowest_empty_state_shares": {"Si": 0.0, "O": 0.39, "Hf": 0.59, "Sc": 0.02, "Mg": 0.0}, "threshold_shift_V": -0.269, "largest_force_left_eV_per_angstrom": 0.926, "dopants": {"Mg": {"effective_coordination_number": 3.88, "oxygen_bond_angstrom": 2.013, "share_of_its_oxygens_on_Si": 0.25, "share_of_its_oxygens_on_Hf": 0.88}, "Sc": {"effective_coordination_number": 5.09, "oxygen_bond_angstrom": 2.1, "share_of_its_oxygens_on_Si": 0.25, "share_of_its_oxygens_on_Hf": 0.79}}, "Si_O_Si_bridges": 43, "oxygens_on_one_Si": 10, "O_O_bonds": 0}, "structure_from_the_learned_potentials": {"cell_angstrom": [10.5, 10.5, 28.0], "elements": "Si Si O O Si O Si O O O O O Si O O O Si O O O O Si O O Si O O O O O Si O O O O O O Si O O Si O O O Si O O O O O O Si O Si O O O Si O Si Si O Si Si Si Si Si O Si O Si O O O O Hf O Hf O O Hf O O Hf Hf Hf O Hf Hf O Hf O O O O O O O O Hf Hf O O O Hf Hf O Hf O O O O O Hf O O Hf Hf O O O Hf O O O O O Hf O O O Hf Hf O O O O Hf Hf Hf O O O O O O Sc O Sc O Mg O O Sc O Sc O Sc O O Mg Sc O", "tags": "1110110010101001010011110011100110001110111001110010000001111010000001102221222211111211211112222121222122122211211222111121112111222122112121211111111111111111111", "positions_angstrom": [[0.551, 8.265, 10.544], [9.308, 4.206, 11.341], [9.785, 7.602, 9.728], [8.092, 8.083, 7.547], [0.112, 2.622, 8.951], [5.49, 9.693, 15.067], [3.524, 4.917, 7.572], [3.116, 3.634, 6.628], [1.695, 9.003, 9.612], [4.098, 6.416, 5.081], [5.782, 5.958, 14.355], [0.769, 2.7, 5.652], [1.387, 0.518, 13.939], [2.774, 8.664, 6.051], [2.64, 6.227, 7.214], [7.702, 1.678, 9.463], [5.498, 5.743, 5.713], [10.239, 3.819, 10.013], [1.29, 6.825, 5.125], [4.812, 10.078, 5.645], [4.112, 8.214, 9.765], [4.47, 4.449, 10.358], [1.214, 7.361, 11.711], [3.626, 0.309, 10.558], [6.309, 0.128, 5.839], [5.06, 5.32, 7.22], [5.206, 8.188, 12.086], [4.322, 5.854, 11.173], [3.438, 4.554, 9.12], [6.863, 2.955, 7.282], [2.055, 2.389, 6.608], [5.134, 1.862, 9.029], [6.75, 5.814, 17.082], [10.346, 6.828, 7.466], [1.585, 2.335, 8.166], [8.13, 5.674, 8.56], [0.436, 1.044, 12.729], [7.555, 1.664, 11.089], [8.207, 3.011, 11.678], [6.619, 6.899, 5.657], [10.123, 0.536, 11.39], [10.477, 1.311, 9.978], [6.391, 6.984, 10.029], [3.594, 10.123, 8.08], [2.75, 7.057, 5.82], [8.252, 5.423, 11.058], [6.053, 4.396, 9.895], [6.007, 1.315, 11.448], [6.418, 1.572, 5.08], [9.166, 7.465, 5.225], [8.525, 0.532, 11.679], [3.431, 10.082, 6.474], [10.021, 4.987, 5.714], [7.791, 7.989, 5.94], [2.642, 0.963, 6.11], [6.151, 4.342, 5.106], [6.517, 0.387, 7.424], [4.989, 7.325, 10.779], [10.418, 9.484, 11.363], [3.227, 9.548, 9.54], [4.652, 1.588, 10.561], [9.66, 3.036, 7.635], [7.177, 5.58, 9.88], [9.029, 7.041, 8.386], [10.364, 6.546, 5.855], [6.956, 3.012, 5.649], [6.589, 1.735, 8.31], [8.534, 3.008, 5.253], [9.867, 3.431, 6.06], [7.465, 8.022, 14.794], [7.099, 9.47, 15.429], [7.341, 9.453, 5.386], [5.962, 7.343, 22.914], [8.355, 9.092, 20.907], [3.155, 0.342, 22.862], [2.903, 1.884, 18.853], [5.634, 2.093, 21.103], [9.772, 0.339, 21.392], [5.962, 0.343, 22.914], [3.105, 9.094, 20.905], [1.753, 7.398, 13.646], [6.914, 9.183, 17.094], [9.509, 3.937, 19.114], [0.282, 0.3, 17.453], [5.652, 4.001, 17.163], [7.106, 9.092, 22.492], [9.312, 5.847, 17.106], [5.549, 0.256, 17.654], [4.52, 7.343, 21.388], [1.736, 7.409, 18.832], [8.266, 9.108, 18.808], [7.924, 0.31, 15.174], [9.217, 4.054, 15.331], [5.634, 5.592, 21.102], [3.104, 2.094, 20.905], [0.713, 0.34, 22.918], [3.104, 5.596, 20.905], [1.68, 0.23, 18.996], [8.403, 3.844, 22.866], [8.133, 5.67, 18.794], [1.858, 5.59, 22.492], [5.962, 3.844, 22.916], [0.383, 9.091, 21.104], [9.54, 0.322, 19.196], [7.107, 5.592, 22.493], [1.858, 2.09, 22.492], [3.896, 3.763, 18.981], [7.107, 2.092, 22.493], [0.712, 3.841, 22.92], [3.153, 3.843, 22.86], [4.287, 0.339, 19.296], [1.239, 3.77, 15.569], [8.354, 2.094, 20.908], [2.951, 5.69, 18.742], [4.231, 7.328, 19.283], [3.154, 7.343, 22.864], [9.77, 7.34, 21.393], [4.521, 3.844, 21.388], [0.55, 6.947, 15.21], [1.294, 5.31, 17.718], [1.679, 9.161, 16.976], [10.379, 3.918, 17.098], [0.382, 5.591, 21.106], [4.092, 3.64, 15.786], [6.463, 1.994, 17.168], [9.64, 9.077, 17.252], [0.382, 2.091, 21.107], [0.329, 7.325, 17.274], [9.284, 2.029, 17.155], [0.804, 0.862, 15.467], [0.714, 7.34, 22.917], [1.859, 9.089, 22.491], [9.77, 3.84, 21.393], [9.555, 7.35, 19.216], [8.404, 7.343, 22.867], [8.404, 0.341, 22.865], [6.742, 3.816, 15.495], [2.844, 9.052, 18.767], [4.522, 0.344, 21.389], [2.571, 2.376, 15.717], [5.633, 9.094, 21.102], [4.303, 9.048, 17.345], [8.354, 5.595, 20.907], [7.014, 7.429, 19.054], [3.733, 1.275, 17.065], [10.164, 4.588, 12.58], [5.54, 7.883, 13.918], [4.216, 5.826, 17.149], [8.031, 2.122, 18.854], [6.968, 0.27, 19.06], [3.318, 9.334, 15.571], [1.876, 9.474, 13.977], [4.089, 3.042, 11.097], [8.037, 2.28, 15.555], [1.374, 2.377, 17.661], [7.67, 5.588, 15.28], [2.344, 5.501, 13.732], [3.911, 5.5, 14.911], [2.75, 1.419, 14.006], [3.594, 7.588, 14.667], [0.461, 4.797, 14.205], [5.551, 7.401, 17.716], [6.901, 3.954, 18.818]]}, "structure_after_r2SCAN": {"cell_angstrom": [10.5, 10.5, 28.0], "elements": "Si Si O O Si O Si O O O O O Si O O O Si O O O O Si O O Si O O O O O Si O O O O O O Si O O Si O O O Si O O O O O O Si O Si O O O Si O Si Si O Si Si Si Si Si O Si O Si O O O O Hf O Hf O O Hf O O Hf Hf Hf O Hf Hf O Hf O O O O O O O O Hf Hf O O O Hf Hf O Hf O O O O O Hf O O Hf Hf O O O Hf O O O O O Hf O O O Hf Hf O O O O Hf Hf Hf O O O O O O Sc O Sc O Mg O O Sc O Sc O Sc O O Mg Sc O", "tags": "1110110010101001010011110011100110001110111001110010000001111010000001102221222211111211211112222121222122122211211222111121112111222122112121211111111111111111111", "positions_angstrom": [[0.548, 8.228, 10.502], [9.228, 4.283, 11.333], [9.777, 7.553, 9.724], [8.092, 8.083, 7.547], [0.11, 2.627, 8.952], [6.26, 9.406, 14.768], [3.524, 4.917, 7.572], [3.116, 3.634, 6.628], [1.641, 9.099, 9.615], [4.098, 6.416, 5.081], [6.188, 5.568, 13.936], [0.769, 2.7, 5.652], [1.849, 0.227, 13.558], [2.774, 8.664, 6.051], [2.64, 6.227, 7.214], [7.717, 1.646, 9.462], [5.498, 5.743, 5.713], [10.249, 3.815, 10.091], [1.29, 6.825, 5.125], [4.812, 10.078, 5.645], [4.025, 8.225, 9.744], [4.466, 4.424, 10.326], [1.288, 7.249, 11.542], [3.634, 0.313, 10.568], [6.309, 0.128, 5.839], [5.06, 5.32, 7.22], [5.355, 8.101, 11.97], [4.334, 5.875, 11.07], [3.412, 4.506, 9.107], [6.863, 2.955, 7.282], [2.055, 2.389, 6.608], [5.151, 1.853, 9.058], [7.498, 5.34, 16.458], [10.346, 6.828, 7.466], [1.585, 2.335, 8.166], [8.13, 5.674, 8.56], [0.739, 0.868, 12.547], [7.581, 1.69, 11.086], [8.136, 3.098, 11.63], [6.619, 6.899, 5.657], [10.193, 0.47, 11.337], [10.484, 1.29, 9.938], [6.334, 6.981, 9.81], [3.594, 10.123, 8.08], [2.75, 7.057, 5.82], [8.186, 5.505, 11.034], [6.041, 4.372, 9.862], [6.045, 1.326, 11.472], [6.418, 1.572, 5.08], [9.166, 7.465, 5.225], [8.632, 0.678, 11.777], [3.431, 10.082, 6.474], [10.021, 4.987, 5.714], [7.791, 7.989, 5.94], [2.642, 0.963, 6.11], [6.151, 4.342, 5.106], [6.517, 0.387, 7.424], [4.995, 7.332, 10.636], [10.282, 9.381, 11.316], [3.191, 9.587, 9.535], [4.677, 1.579, 10.594], [9.66, 3.036, 7.635], [7.13, 5.578, 9.816], [9.029, 7.041, 8.386], [10.364, 6.546, 5.855], [6.956, 3.012, 5.649], [6.589, 1.735, 8.31], [8.534, 3.008, 5.253], [9.867, 3.431, 6.06], [8.041, 7.552, 14.258], [7.865, 8.98, 14.991], [7.341, 9.453, 5.386], [6.649, 6.86, 22.458], [9.041, 8.609, 20.451], [3.841, -0.141, 22.406], [3.635, 1.405, 18.384], [6.32, 1.61, 20.647], [10.458, -0.144, 20.936], [6.648, -0.14, 22.459], [3.792, 8.61, 20.449], [2.156, 7.103, 13.336], [7.623, 8.603, 16.629], [10.179, 3.44, 18.715], [0.926, -0.141, 17.106], [6.362, 3.581, 16.526], [7.793, 8.609, 22.036], [10.082, 5.326, 16.77], [6.215, -0.24, 17.023], [5.207, 6.859, 20.932], [2.457, 6.947, 18.441], [8.908, 8.628, 18.361], [8.793, -0.238, 14.819], [9.86, 3.474, 15.05], [6.32, 5.109, 20.646], [3.791, 1.61, 20.449], [1.399, -0.144, 22.462], [3.791, 5.112, 20.45], [2.38, -0.205, 18.592], [9.089, 3.36, 22.41], [8.796, 5.162, 18.317], [2.544, 5.106, 22.037], [6.648, 3.36, 22.46], [1.069, 8.608, 20.649], [10.199, -0.164, 18.802], [7.794, 5.108, 22.037], [2.544, 1.607, 22.036], [4.574, 3.287, 18.552], [7.793, 1.608, 22.037], [1.399, 3.357, 22.464], [3.84, 3.359, 22.405], [5.004, -0.135, 18.786], [1.911, 3.444, 15.118], [9.041, 1.61, 20.452], [3.677, 5.216, 18.31], [4.952, 6.858, 18.828], [3.841, 6.86, 22.408], [10.457, 6.857, 20.937], [5.208, 3.36, 20.932], [1.056, 6.626, 14.901], [2.019, 4.832, 17.331], [2.31, 8.726, 16.616], [11.064, 3.431, 16.735], [1.069, 5.107, 20.65], [4.723, 3.234, 15.275], [7.107, 1.542, 16.61], [10.305, 8.626, 16.869], [1.068, 1.608, 20.652], [0.972, 6.852, 16.99], [9.953, 1.518, 16.799], [1.447, 0.492, 15.14], [1.401, 6.857, 22.461], [2.546, 8.606, 22.036], [10.457, 3.357, 20.938], [10.239, 6.883, 18.789], [9.09, 6.86, 22.411], [9.09, -0.142, 22.409], [7.375, 3.307, 14.824], [3.558, 8.598, 18.336], [5.208, -0.139, 20.934], [3.185, 1.994, 15.272], [6.319, 8.61, 20.646], [4.959, 8.536, 16.86], [9.041, 5.111, 20.452], [7.693, 6.899, 18.584], [4.351, 0.744, 16.516], [9.882, 4.696, 12.741], [6.016, 7.55, 13.643], [4.91, 5.354, 16.691], [8.652, 1.634, 18.407], [7.635, -0.21, 18.48], [3.738, 8.982, 15.243], [2.332, 9.184, 13.536], [4.098, 3.039, 11.109], [8.712, 1.765, 15.148], [2.087, 1.958, 17.233], [8.246, 5.046, 14.474], [2.69, 5.192, 13.311], [4.315, 5.128, 14.509], [3.184, 1.159, 13.485], [4.047, 7.242, 14.344], [0.86, 4.455, 13.862], [6.26, 6.898, 17.21], [7.569, 3.484, 18.252]]}, "run_times": ["melt and quench of 2 cells with the learned potential PET-MAD, 64 runs (163 atoms): 2,967 to 6,470 s each on 4 vCPUs (AMD EPYC, Intel Xeon).", "r²SCAN relaxation, 128 runs (163 atoms): 99 to 826 s each on 16 vCPUs (AMD EPYC, Intel Xeon).", "HSE06 single point, 4 runs (163 atoms): 669 to 952 s each on 16 vCPUs (Intel Xeon)."]}